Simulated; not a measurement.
{"formula": "Rb3ErY2S6", "space_group": "C2/m", "property": "band gap", "method": {"name": "HSE06, without phonons or spin–orbit coupling", "program": "our DFT code", "known_error": "In our tests on six semiconductors with 4f electrons in the core, HSE06's gap was narrower than the measured one, mostly an edge of absorption, by 0.35 eV on average and by up to 0.6."}, "notes": ["HSE06's band edges were sought on its k-mesh, at points where the ground state's bands lie at or near their edges, and where its own levels pointed to a narrower gap. So a place that symmetry doesn't fix is usually taken from those bands, and is only rough.", "Real 4f levels can lie within the gap, and absorb light below it.", "Coordinates of k are in the reciprocal axes of the conventional cell.", "The remaining notes are on the crystal's structure and ground state.", "Er is calculated as trivalent, with its 4f electrons held in the core, so their moment and levels are left out. Its PAW file is pslibrary's, regenerated with an added f projector that was set by agreement with VASP."], "values": {"band_gap_eV": 3.25, "gap_type": "indirect", "valence_top_at": "Γ", "conduction_bottom_at": "zone-boundary point k = (0, 1, 0)", "least_direct_gap_eV": 3.66, "least_direct_gap_at": "near k = (0.5, 0.39, −0.5)"}, "structure": {"cell": {"a": 6.98, "b": 12.09, "c": 7.954, "beta": 107.01}, "sites": [["Rb", "2a", 0, 0, 0], ["Rb", "4g", 0, 0.3328, 0], ["Er", "2d", 0, 0.5, 0.5], ["Y", "4h", 0, 0.1667, 0.5], ["S", "4i", 0.234, 0, 0.6934], ["S", "8j", 0.2297, 0.3347, 0.6933]], "relaxed_in": "r²SCAN+rVV10", "starting_structure": "a calculated one from the Alexandria database"}, "ground_state": {"method": "r²SCAN+rVV10", "program": "our DFT code", "energy_above_hull_meV_per_atom": 0, "band_gap_eV": 2.64, "magnetic_order_without_4f_moments": "none"}, "run_times": {"this_property": ["Our DFT code, HSE06 single point with band energies (12 atoms, 30 k-points, bands at 5 k-points): 3.6 min on 16 vCPUs (Intel Xeon)."]}}